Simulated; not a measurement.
{"formula": "BaCoGe", "space_group": "Cmme", "property": "Bader charges", "method": {"name": "r²SCAN+rVV10, with Bader's analysis of the density", "program": "our DFT code", "known_error": "In our tests on over 100 crystals, our DFT code's and VASP's mean charges of an element differed by 0.01 e in the median, and by about 0.3 e at most, in perchlorates, where our DFT code's match a calculation with all the electrons."}, "notes": ["A Bader charge is not an oxidation state: in a salt it's usually smaller, and in an alloy it also counts how the atoms share the space.", "Our own script averages the atoms' charges, and gives any maximum of the density on a bond between two like atoms of a non-metal or metalloid to those atoms.", "Electrons between the atoms, as in an electride, count as an atom's unless the density has a maximum there.", "The remaining notes are on the crystal's structure and ground state.", "r²SCAN puts the magnetic metals Cr, Fe and Co too low in energy beside many of their compounds, so one that has been made can seem unstable, most of all where that element is among its competing phases.", "r²SCAN+rVV10 can give a metal moments that are too large, or that the real one lacks, and can choose the wrong order."], "values": {"mean_charges_e": {"Ba": 0.94, "Co": -0.1, "Ge": -0.85}, "mean_basin_volumes_Å3": {"Ba": 41.1, "Co": 14.5, "Ge": 27.6}}, "structure": {"cell": {"a": 5.756, "b": 5.877, "c": 9.847}, "sites": [["Ba", "4g", 0, 0.25, 0.2863], ["Co", "4a", 0.25, 0, 0], ["Ge", "4g", 0, 0.25, 0.8804]], "relaxed_in": "r²SCAN+rVV10", "starting_structure": "a calculated one from the Alexandria database"}, "ground_state": {"method": "r²SCAN+rVV10", "program": "our DFT code", "energy_above_hull_meV_per_atom": 138, "magnetic_order": "antiferromagnetic"}, "notes_on_the_results": {"notes": ["The remaining notes are on the crystal's structure and ground state.", "The crystal's relaxation began in space group Cmcm with 6 atoms in the primitive cell, and didn't keep that symmetry."]}, "run_times": {"this_property": ["Our DFT code, r²SCAN+rVV10 single point with Bader charges (12 atoms, 280 k-points, spin-polarised): 98 s on 16 vCPUs (AMD EPYC)."]}}